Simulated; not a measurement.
{"formula": "BiCoIrO6", "space_group": "P4_2nm", "property": "band gap and magnetic moments under pressure", "method": {"name": "r²SCAN+U (U = 2.3 eV on Co), from cells of slightly less and more volume with the shape and atoms relaxed, at 0 K", "program": "dft", "known_error": "In our tests of r²SCAN on nine mostly stiff crystals without moments, the gap's dE/d ln V was on average 1.0 eV from the measured one and its dE/dP 7 meV per GPa, though a soft crystal's error per GPa can be many times that, and those tests say nothing of a magnet's slopes."}, "notes": ["The slopes leave out spin–orbit coupling, which can change them.", "The remaining notes are on the crystal's structure and ground state.", "The magnetic orders were compared without spin–orbit coupling, which is strong on Ir, and can change which is lowest.", "r²SCAN+U can choose the wrong magnetic order, or give one to a crystal that really has none."], "caution": "Some of these results are doubtful; see the notes after them.", "structure": {"cell": {"a": 4.684, "c": 9.66}, "sites": [["Bi", "2a", 0, 0, 0], ["Co", "2a", 0, 0, 0.3309], ["Ir", "2a", 0, 0, 0.6679], ["O", "4c", 0.1796, 0.1796, 0.5051], ["O", "4c", 0.1938, 0.1938, 0.8187], ["O", "4c", 0.2091, 0.2091, 0.1714]], "relaxed_in": "r²SCAN+U (U = 2.3 eV on Co)", "starting_structure": "a calculated one from the Alexandria database"}, "values": {"gap_slope_with_pressure_meV_per_GPa": 35.2, "gap_slope_with_log_volume_eV": -5.71, "least_direct_gap_slope_with_log_volume_eV": null, "log_moment_slope_with_log_volume": 0.4, "hydrostatic_bulk_modulus_GPa": 162}, "ground_state": {"method": "r²SCAN+U", "program": "dft", "energy_above_hull_meV_per_atom": 23, "band_gap_eV": 0.23, "band_gap_with_spin_orbit_eV": 0.26, "magnetic_order": "antiferromagnetic"}, "notes_on_the_results": {"notes": ["With 1% less and more volume (steps of 0.01 in ln V), and the shape and atoms relaxed, in the same magnetic order, the pressure changes by +1.67 and −1.58 GPa, which is a bulk modulus of 162 GPa. Each 1% of volume changes a by 0.42% and c by 0.15%.", "The r²SCAN+U gap changes by +58 meV when squeezed and by −56 meV when stretched, so dE/d ln V is −5.71 eV and dE/dP is 35.2 meV per GPa.", "The least direct gap changes by −13 meV when squeezed and by −8 meV when stretched. Those make no single slope. The squeezed side alone gives a dE/d ln V of 1.32 eV and the stretched side −0.80, and neither counts as a result.", "The integral of the spin density's size, which is 0.51 μB per atom, changes by −0.40% when squeezed and by +0.40% when stretched, so d ln m/d ln V is 0.40.", "The remaining notes are on the crystal's structure and ground state.", "The ground state's band edges weren't searched for again with spin–orbit coupling, so its gap with that may be too wide.", "The crystal has moments on Ir, which has no U, and in our tests on such compounds so narrow a gap in r²SCAN+U was typically a seventh of HSE06's."]}, "run_times": {"this_property": ["r²SCAN+U relaxation in a fixed cell, 5 runs (36 atoms, 100 k-points, spin-polarised): from 26 s (2 steps) to 3.8 min (5 steps) on 16 vCPUs, summing to 7.5 min.", "r²SCAN+U single point with band energies, 3 runs (36 atoms, 100 k-points, bands at 36 k-points, spin-polarised): 30 to 83 s each on 16 vCPUs, summing to 2.5 min.", "Together these used 2.7 vCPU-hours."]}}